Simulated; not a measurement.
{"formula": "BaCuSi2O6", "space_group": "I4/mmm", "property": "refractive index and optical absorption", "method": {"name": "r²SCAN by independent particles, moved to HSE06's gap, without excitons, local fields, phonons or spin–orbit coupling", "program": "dft", "known_error": "We have no test on magnets, and in our tests on 54 other crystals with direct gaps over 1.2 eV, it missed the refractive index measured below the gap by 3% on average."}, "notes": ["The onsets share the error of HSE06's gap. In our tests on nine magnetic oxides of copper, HSE06's gap was always wider than the measured one, by 1.4 eV on average.", "Coordinates of k are in the reciprocal axes of the conventional cell.", "The remaining notes are on the crystal's structure and ground state.", "r²SCAN can choose the wrong magnetic order, or give one to a crystal that really has none."], "caution": "Some of these results are doubtful; see the notes after them.", "values": {"refractive_index_at_long_wavelengths": 1.67, "electronic_permittivity": 2.78, "refractive_index_at_589_nm": 1.69, "refractive_index_at_589_nm_by_polarisation": {"across c": 1.7, "along c": 1.66}, "birefringence_at_long_wavelengths": 0.042, "birefringence_at_589_nm": 0.049, "abbe_number": 48, "onset_of_direct_absorption_at_1_per_μm_eV": 4.34, "onset_above_band_gap_eV": 0.03, "onset_of_direct_absorption_at_10_per_μm_eV": 4.34, "direct_absorption_at_589_nm_per_μm": 0, "efficiency_of_an_ideal_solar_cell_0.5_μm_thick_by_direct_absorption_percent": 0.0}, "structure": {"cell": {"a": 7.117, "c": 10.969}, "sites": [["Ba", "4d", 0, 0.5, 0.25], ["Cu", "4e", 0, 0, 0.3762], ["Si", "8h", 0.2264, 0.2264, 0], ["O", "8i", 0.265, 0, 0], ["O", "16m", 0.1915, 0.1915, 0.3743]], "relaxed_in": "r²SCAN", "starting_structure": "a calculated one from the Materials Project"}, "ground_state": {"method": "r²SCAN", "program": "dft", "energy_above_hull_meV_per_atom": 7, "magnetic_order": "antiferromagnetic"}, "notes_on_the_results": {"notes": ["Every transition is moved up by 2.33 eV, which makes the least direct gap 4.34 eV, as in HSE06. The band gap in HSE06 is 4.30 eV, and without phonons nothing is absorbed between the two.", "The transition across r²SCAN's least direct gap, at a point near k = (0.47, 0, 0), is forbidden or nearly so: its Kane energy 2|p|²/m is under 0.01 eV. No transition at that point up to 3.0 eV higher has a mean Kane energy of 1 eV. But absorption is strong just above that gap, so the transition across the least direct gap doesn't describe the edge.", "Up to 11 eV, the mean ε₂, smoothed, has peaks of 0.84 at 5.4 eV and 1.1 at 6.7 eV.", "The shift exceeds the gap that it corrects, so the strength of the absorption near the edge is uncertain. Where that absorption is strong, the index is uncertain too, even at long wavelengths. In a magnet one shift for all transitions is crude, and those within an ion's own shell, which colour many such crystals, are missing.", "The remaining notes are on the crystal's structure and ground state.", "The crystal lies 7 meV per atom above another structure of this formula, a measured one (COD 2102629) in space group I4_1/acd.", "Without a U, the gap in r²SCAN of a compound with moments on an open d shell can be several times too narrow."]}, "run_times": {"this_property": ["HSE06 single point with band energies (20 atoms, 3×3×3 k-mesh, bands at 3 k-points, spin-polarised): 2.1 min on 16 vCPUs (AMD EPYC).", "r²SCAN single point with independent-particle optics, 2 runs (20 atoms, 144 k-points, spin-polarised): 31 s (1 k-point for the optics, 39 empty bands) and 6.0 min (70 empty bands) on 16 vCPUs (AMD EPYC).", "Together these used 2.3 vCPU-hours."]}}